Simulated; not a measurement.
{"formula": "CuSc6S4", "space_group": "Cmcm", "property": "Bader charges", "method": {"name": "r²SCAN, with Bader's analysis of the density", "program": "our DFT code", "known_error": "In our tests on over 100 crystals, our DFT code's and VASP's mean charges of an element differed by 0.01 e in the median, and by about 0.3 e at most, in perchlorates, where our DFT code's match a calculation with all the electrons."}, "notes": ["Sites are numbered by element in the order of the structure's list, and are given only where an element's atoms differ by 0.05 e or more.", "A Bader charge is not an oxidation state: in a salt it's usually smaller, and in an alloy it also counts how the atoms share the space.", "Our own script averages the atoms' charges, and gives any maximum of the density on a bond between two like atoms of a non-metal or metalloid to those atoms.", "Electrons between the atoms, as in an electride, count as an atom's unless the density has a maximum there."], "values": {"mean_charges_e": {"Cu": -2.29, "Sc": 1.48, "S": -1.65}, "charges_of_unlike_sites_e": {"Sc1": 1.64, "Sc2": 1.4, "Sc3": 1.58, "Sc4": 1.35, "S1": -1.69, "S2": -1.61}, "mean_basin_volumes_Å3": {"Cu": 32.1, "Sc": 12.4, "S": 24.4}}, "structure": {"cell": {"a": 3.641, "b": 11.992, "c": 18.711}, "sites": [["Cu", "4c", 0, 0.1625, 0.25], ["Sc", "4a", 0, 0, 0], ["Sc", "4c", 0, 0.8289, 0.25], ["Sc", "8f", 0, 0.2741, 0.0885], ["Sc", "8f", 0, 0.4486, 0.6653], ["S", "8f", 0, 0.0872, 0.6248], ["S", "8f", 0, 0.3602, 0.5403]], "relaxed_in": "r²SCAN", "starting_structure": "a calculated one from the Alexandria database"}, "ground_state": {"method": "r²SCAN", "program": "our DFT code", "energy_above_hull_meV_per_atom": 0, "magnetic_order": "none"}, "run_times": {"this_property": ["Our DFT code, r²SCAN single point with Bader charges (22 atoms, 216 k-points): 40 s on 16 vCPUs (Intel Xeon)."]}}